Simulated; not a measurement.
{"formula": "AgCdAlTe3", "space_group": "Cm", "property": "point defect", "of": {"defect": "Sr on Ag's site"}, "method": {"name": "r²SCAN+rVV10 supercell at one k-point, searched from several starting structures in PBEsol, corrected for its size, and set against HSE06's band edges", "program": "VASP 6.6.1, with our DFT code for the band edges and the permittivity, and pydefect 0.10.1 for the correction"}, "notes": ["Charges from +1 to −1 were calculated, in a supercell of 48 atoms whose images lie 10.9 Å apart. There, at one mean-value k-point, away from Γ, VASP relaxed twelve defect structures with PBEsol, and then, with r²SCAN+rVV10, the best at each charge that the defect held. A relaxation stops, often at its first step in the second functional, once it is predicted to gain under 4 meV more in the first or 8 meV in the second, and that gain is counted. One that runs out of steps may have up to 50 meV left. The size correction (after Kumagai and Oba) uses a static permittivity of 9.8 to 10.3 by axis.", "Only the nearest neighbours are listed, so longer bonds may be left out.", "The remaining notes are on the crystal's structure and ground state.", "r²SCAN+rVV10 puts Cu's and Ag's filled d levels too high, so such a compound's gap is typically 0.6 to 1.1 eV too narrow, and can close."], "caution": "Some of these results are doubtful; see the notes after them.", "values": {"stable_charges": null, "transition_levels": null, "formation_energy_with_fermi_level_at_valence_band_top_eV": null, "formation_energy_with_fermi_level_in_mid_gap_eV": null}, "structure": {"cell": {"a": 14.828, "b": 4.427, "c": 6.434, "beta": 115.74}, "sites": [["Ag", "2a", 0, 0, 0], ["Cd", "2a", 0.3283, 0, 0.3257], ["Al", "2a", 0.6595, 0, 0.6421], ["Te", "2a", 0.1602, 0, 0.8833], ["Te", "2a", 0.5014, 0, 0.2558], ["Te", "2a", 0.8242, 0, 0.5899]], "relaxed_in": "r²SCAN+rVV10", "starting_structure": "a calculated one, made by putting other elements into a structure from the Materials Project or the Crystallography Open Database and relaxing it with the learned potential PET-OMat"}, "ground_state": {"method": "r²SCAN+rVV10", "program": "our DFT code", "energy_above_hull_meV_per_atom": 20, "magnetic_order": "none"}, "notes_on_the_results": {"notes": ["The band edges are HSE06's, by our DFT code, 1.3 eV apart. Aligned by the mean electrostatic potential, HSE06's valence-band top lies 0.30 eV below r²SCAN+rVV10's, and its conduction-band bottom 0.12 eV above r²SCAN+rVV10's, whose gap is 0.90 eV with the supercell's settings. These values leave out spin–orbit coupling, which narrows the ground state's gap by 0.07 eV. Unless it is said below, a deep level stays put while those edges move, so its depth changes by that edge's shift.", "The defect's levels aren't settled, since at a charge of −1 the whole cell rearranged. Started from the same rearrangement, the perfect supercell gains nothing that matters in PBEsol, so the rearrangement is the defect's own, and reaches too far for this cell.", "The study goes on without counting those runs of the defect, so none of the numbers below is settled. As the Fermi level rises through the gap, the defect's charge goes from +1 to 0. (+1/0) is shallow: no deeper state of its electron was found, and a hydrogen-like model with a calculated band mass of 0.15 free-electron masses binds it by roughly 0.02 eV.", "At a charge of +1, it has 4 Te at 3.09 to 3.12 Å, where Ag had 4 Te at 2.75 to 2.79 Å.", "Formation energy, not settled: 1.85 eV with the Fermi level in mid-gap (1.19 eV at the valence-band top and 2.49 eV at the conduction-band bottom), under the conditions of growth that favour the defect most, with chemical potentials, counted from the elements at 0 K, of −3.81 eV for Sr and 0.00 eV for Ag, in equilibrium with elemental Ag, solid AgAlTe₂ from the Materials Project and solid SrAl₂Te₄ (structure by analogy). These energies put the crystal 20 meV per atom above its competing phases of other formulas, which is within the functional's error, so it is taken as level with them, which narrows the chemical potentials' range or fixes them.", "At a charge of −1 at least one starting structure didn't settle, or rearranged the whole cell, and is left out.", "These further numbers aren't settled. Another state at a charge of −1 isn't counted, since the whole cell rearranged. If it is counted, then by r²SCAN+rVV10's own states, at +1, 0 and −1, (+1/−1) lies 0.01 eV below the conduction-band bottom."], "on_the_method": {"known_error": "Twenty donors' levels were 0.15 eV from measured ones on average, but the seven deeper than 0.1 eV were 0.4 off and the worst 1.4; formation energies were 0.5 eV off for Schottky and Frenkel pairs, nearly all in halides, and a like calculation of neutral oxygen vacancies was 0.8 eV off."}}, "run_times": {"this_property": ["Our DFT code, r²SCAN single point, 2 runs (6 atoms): 5 s (48 k-points) and 29 s (192 k-points) on 4 vCPUs.", "Our DFT code, r²SCAN single point with band energies (6 atoms, 135 k-points, bands at 164 k-points): 17 s on 16 vCPUs (Intel Xeon).", "Our DFT code, r²SCAN single point with band energies (6 atoms, 135 k-points, bands at 21 k-points): 22 s on 4 vCPUs (Intel Xeon Platinum 8488C).", "Our DFT code, HSE06 single point with band energies (6 atoms, 72 k-points, bands at 2 k-points): 77 s on 16 vCPUs (AMD EPYC).", "Our DFT code, HSE06 single point (6 atoms, 72 k-points): 59 s on 16 vCPUs (AMD EPYC).", "Our DFT code, r²SCAN single point with band energies (6 atoms, 135 k-points, bands at 4 k-points): 14 s on 4 vCPUs (AMD EPYC).", "Our DFT code, r²SCAN DFPT Γ-point phonons, permittivity and Born charges with their ground state (6 atoms, 135 k-points, further k-points of its own for the field's response): 66 s on 16 vCPUs (AMD EPYC).", "pydefect, finite-size charge corrections, 19 runs: 2 to 4 s each on 4 vCPUs (AMD EPYC), summing to 53 s.", "Its runs, timed or not, include those on the perfect crystal, and any on an element, but not those behind its hull of competing phases."]}}